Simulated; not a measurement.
{"formula": "Sr7Nb6O21", "space_group": "R-3", "property": "vacancy", "of": {"defect": "O vacancy", "site": ["O", "18f", 0.001, 0.4388, 0.1404], "charge": 0}, "method": {"name": "r²SCAN supercell, relaxed in a fixed cell", "program": "dft", "known_error": "In 25 pure metals the vacancy's energy was 0.3 eV from the measured one on average and up to 1.1 eV off, and O's in twelve oxides 0.8 eV and up to 1.9; no alloy or metallic compound was checked, and of magnetic compounds only two oxides, whose O vacancies were 0.3 and 0.9 eV too high."}, "notes": ["It is in a supercell of 102 atoms that repeats every 9.8 Å.", "In the compound the chemical potential of O is at most its element's, and wherever it is lower, the vacancy costs less by as much.", "An element's sites are numbered in the order in which the structure lists them."], "values": {"formation_energy_with_its_atom_put_in_its_element_eV": 5.89, "the_same_with_no_atom_moved_eV": 6.6, "element_as": "O₂ molecules", "change_of_net_moment_muB": 0.0}, "structure": {"cell": {"a": 5.679, "c": 48.53}, "sites": [["Sr", "3a", 0, 0, 0], ["Sr", "6c", 0, 0, 0.1525], ["Sr", "6c", 0, 0, 0.2327], ["Sr", "6c", 0, 0, 0.3837], ["Nb", "6c", 0, 0, 0.0728], ["Nb", "6c", 0, 0, 0.3095], ["Nb", "6c", 0, 0, 0.457], ["O", "9e", 0.5, 0, 0], ["O", "18f", 0.0048, 0.4623, 0.2398], ["O", "18f", 0.001, 0.4388, 0.1404], ["O", "18f", 0.0054, 0.5243, 0.6196]], "relaxed_in": "r²SCAN", "starting_structure": "a measured one from the Crystallography Open Database"}, "ground_state": {"method": "r²SCAN", "program": "dft", "energy_above_hull_meV_per_atom": 0, "magnetic_order": "none"}, "notes_on_the_results": {"notes": ["Of the sites that DFT relaxed, the cheapest is O3.", "Relaxing moves the nearest atom, Nb, by 0.28 Å outwards. The distances that shorten by 0.4 Å or more, to under 3.6 Å, are 1 O–Sr from 3.32 to 2.79 Å, 1 O–O from 4.43 to 3.44 Å and 1 O–O from 4.07 to 3.58 Å. One further O atom moves by 0.7 Å.", "A learned potential (PET-OMat) finds the crystal itself ready to distort, which may be its own error, so DFT started from the undistorted crystal. Other minima weren't looked for, and one may be lower. Also relaxed: O2, 0.40 eV higher (its largest move is O's 0.34 Å); O4, 0.54 eV higher (its largest move is O's 0.20 Å); O1, 0.80 eV higher (its largest move is O's 0.11 Å). That comparison is only on the relaxation's coarser k-points.", "The remaining notes are on the crystal's structure and ground state.", "The ground state's Fermi level lies about 0.4 eV above a gap of about 3.0 eV, with 2 electrons between them for every 34 atoms."]}, "run_times": {"this_property": ["The learned potential PET-OMat, relaxations of a supercell with a vacancy (101 atoms, 4 defect positions): 2.5 min on 16 vCPUs (AMD EPYC).", "r²SCAN relaxation in a fixed cell, 4 runs (101 atoms, 18 k-points): from 82 s (7 steps) to 4.9 min (14 steps) on 16 vCPUs (AMD EPYC), summing to 12 min.", "r²SCAN single point, 10 runs: from 15 s (34 atoms, 54 k-points) to 5.4 min (101 atoms, 18 k-points, spin-polarised) on 16 vCPUs (AMD EPYC), summing to 33 min.", "r²SCAN single point, 3 runs: from 84 s (101 atoms, 18 k-points) to 8.8 min (101 atoms, 120 k-points) on 16 vCPUs (AMD EPYC), summing to 18 min.", "r²SCAN relaxation in a fixed cell (102 atoms, 18 k-points, 7 steps): 2.4 min on 16 vCPUs (AMD EPYC).", "Together these used 18 vCPU-hours.", "Its runs, timed or not, include those on the perfect crystal, but not any shared ones behind its element's energy."]}}